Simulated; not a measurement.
{"formula": "Ba2Au4InGe3", "space_group": "P-4m2", "property": "Bader charges", "method": {"name": "r²SCAN, with Bader's analysis of the density", "program": "our DFT code", "known_error": "In our tests on over 100 crystals, our DFT code's and VASP's mean charges of an element differed by 0.01 e in the median, and by about 0.3 e at most, in perchlorates, where our DFT code's match a calculation with all the electrons."}, "notes": ["Sites are numbered by element in the order of the structure's list, and are given only where an element's atoms differ by 0.05 e or more.", "A Bader charge is not an oxidation state: in a salt it's usually smaller, and in an alloy it also counts how the atoms share the space.", "Our own script averages the atoms' charges, and gives any maximum of the density on a bond between two like atoms of a non-metal or metalloid to those atoms.", "Electrons between the atoms, as in an electride, count as an atom's unless the density has a maximum there.", "The values leave out spin–orbit coupling."], "structure": {"cell": {"a": 4.647, "c": 10.907}, "sites": [["Ba", "2g", 0, 0.5, 0.2402], ["Au", "1a", 0, 0, 0], ["Au", "1b", 0.5, 0.5, 0], ["Au", "2g", 0, 0.5, 0.6381], ["In", "1c", 0.5, 0.5, 0.5], ["Ge", "1d", 0, 0, 0.5], ["Ge", "2g", 0, 0.5, 0.8775]], "relaxed_in": "r²SCAN", "starting_structure": "a calculated one from the Alexandria database"}, "values": {"mean_charges_e": {"Ba": 1.32, "Au": -0.82, "In": 0.47, "Ge": 0.06}, "charges_of_unlike_sites_e": {"Au1": -0.65, "Au2": -0.66, "Au3": -0.98, "Ge1": -0.02, "Ge2": 0.1}, "mean_basin_volumes_Å3": {"Ba": 25.5, "Au": 25.9, "In": 21.1, "Ge": 20.0}}, "ground_state": {"method": "r²SCAN", "program": "our DFT code", "energy_above_hull_meV_per_atom": 14, "magnetic_order": "none"}, "run_times": {"this_property": ["Our DFT code, r²SCAN single point with Bader charges (10 atoms, 384 k-points): 46 s on 4 vCPUs (AMD EPYC)."]}}